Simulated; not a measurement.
{"formula": "Y3Ga5O12", "space_group": "Ia-3d", "property": "sound speeds, the Debye temperature, and rough estimates of the thermal conductivity", "method": {"name": "Christoffel's equation for sound, starting from the crystal as relaxed in r²SCAN+rVV10", "program": "dft", "run_in": "r²SCAN+rVV10", "by_quantity": ["Debye temperature, longitudinal speed of sound, transverse speed of sound: r²SCAN+rVV10, from the elastic constants"], "in_general": "The elastic constants, from strained cells in the ground state's own method, give the speeds and the Debye temperature. Cahill's model gives the conductivity of a glass, and Slack's formula a rough one for the crystal, with no scattering calculated and the anharmonicity guessed from Poisson's ratio. In our test on 51 measured crystals, with r²SCAN's elastic constants, Slack's was typically off by a factor of 2.6, either way. The ground state's own program gives the stresses. Our own scripts fit the elastic constants to them, and apply the published formulas."}, "structure": {"cell": {"a": 12.25}, "sites": [["Y", "24c", 0.125, 0, 0.25], ["Ga", "16a", 0, 0, 0], ["Ga", "24d", 0.375, 0, 0.25], ["O", "96h", 0.0277, 0.0556, 0.6498]], "relaxed_in": "r²SCAN+rVV10", "starting_structure": "a measured one from the Crystallography Open Database"}, "values": {"longitudinal_sound_speed_of_a_polycrystal_in_km/s": 7.18, "shear_sound_speed_of_a_polycrystal_in_km/s": 3.94, "Debye_mean_of_the_sound_speeds_in_km/s": 4.39, "highest_sound_speed_in_any_direction_in_km/s": 7.24, "lowest_sound_speed_in_any_direction_in_km/s": 3.83, "acoustic_impedance_of_a_polycrystal_in_MRayl": 41.9, "Debye_temperature_from_the_elastic_constants_in_K": 580, "least_lattice_thermal_conductivity_at_300_K_by_Cahill's_model_in_W/(m_K)": 1.31, "lattice_thermal_conductivity_at_300_K_by_Slack's_formula_in_W/(m_K)": 3.5}, "notes_on_the_results": {"notes": ["Sound, from the elastic constants by the DFT code's r²SCAN+rVV10: in a polycrystal 7.18 km/s lengthwise and 3.94 in shear, from a bulk modulus of 180 GPa, a shear modulus of 90.7 GPa and a density of 5.83 g/cm³. Its acoustic impedance is 41.9 MRayl.", "The three waves' speeds in km/s are 7.10, 4.02 and 4.02 along a. Over all directions they range from 3.83 to 7.24.", "Debye temperature: 580 K, from a mean speed of 4.39 km/s, which is over the single crystal's directions and weights the slowest waves most.", "Cahill's model gives 1.31 W/(m K) at 300 K for the conductivity that its lattice would have as a glass, which is roughly the least that it could have.", "Slack's formula gives 3.5 W/(m K) at 300 K, for 80 atoms in the primitive cell and a Grüneisen parameter of 1.68, which is only guessed from Poisson's ratio, 0.28. No scattering of phonons was calculated."]}, "run_times": {"this_calculation": ["r²SCAN+rVV10 relaxation in a fixed cell for the elastic constants, 2 runs (80 atoms, 3×3×3 k-mesh, 6 steps): 2.9 to 3.0 min each on 16 vCPUs (AMD EPYC)."]}}